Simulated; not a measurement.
{"subject": "2H-WS₂ with Se on 2.08% of the S sites (7.7×10²⁰ cm⁻³)", "series": ["Dopants on 2.08% of the S sites of 2H-WS₂ (7.7×10²⁰ cm⁻³)", "Se on S in 2H-WS₂"], "host": {"name": "2H-WS₂", "space_group": "P6_3/mmc", "conventional_vectors_ang": {"a": [3.17, 0.0, 0.0], "b": [-1.585, 2.746, 0.0], "c": [0.0, 0.0, 12.494]}, "about": "Its lattice was relaxed beforehand in our DFT code, with r²SCAN+rVV10. It's the bulk layered crystal, and not a monolayer. Where the cell has several layers, only one holds a dopant.", "conduction_edge_at": "0.53 of the way from Γ to K", "valence_edge_at": "Γ"}, "cell": {"about": "One neutral dopant in a periodic cell with the undoped lattice, so the dopants form an ordered array, all of them substitutional, with no pairs, clusters or compensating defects. It doesn't show whether so much can be dissolved, or how much of it would be active in a real sample. In particular, one neutral dopant can't form a negative DX centre by taking another's electron.", "formula": "W24S47Se", "nearest_dopants_apart_ang": 11.0, "vectors_ang": [[0.0, -10.983, 0.0], [-9.511, -5.491, 0.0], [0.0, 0.0, -12.494]]}, "structure": {"method": "r²SCAN+rVV10 in VASP 6.6.1 (our patched build), on a k-mesh of 3×3×3, through Γ, with our own optimiser. PBEsol first relaxed 6 starts with no symmetry in a cell of 72 atoms: the dopant on its site, with its neighbours moved out or in, with a bond broken in either of two ways, and shaken. r²SCAN+rVV10 then relaxed the lowest few there, each with the symmetry that it nearly had, and the best once more with no symmetry and a bond stretched. A form with less symmetry is taken only if it's lower by about 0.03 eV. In r²SCAN+rVV10, a dopant whose valence differs from the replaced atom's began with a moment, and unless one is given lost it, or was lower without it. A hybrid's own relaxation, which wasn't run, might trap a carrier that this leaves free.", "site": "S site, beside 3 W", "point_group": "3m", "keeps_the_site's_symmetry": true, "dopant's_move_ang": 0.16, "bonds_ang": ["W 2.527", "W 2.527", "W 2.527"], "the_replaced_atom's_bonds_ang": ["W 2.409", "W 2.409", "W 2.409"], "atoms_near_the_dopant_ang": ["Se 0.000 0.000 0.000", "W 0.000 1.850 1.722", "W -1.602 -0.925 1.722", "W 1.602 -0.925 1.722", "S -1.593 -2.759 0.164", "S 3.186 0.000 0.164", "S 1.593 -2.759 0.164", "S -1.593 2.759 0.164", "S -3.186 0.000 0.164", "S 1.593 2.759 0.164", "S 0.000 0.000 3.262", "S 0.000 1.834 -2.968", "S -1.588 -0.917 -2.968", "S 1.588 -0.917 -2.968", "W 3.171 1.831 1.731", "W 0.000 -3.662 1.731", "W -3.171 1.831 1.731"]}, "lattice_strain": {"method": "r²SCAN+rVV10 in VASP 6.6.1 (our patched build): the doped cell's stress, less the undoped cell's and corrected for the plane waves' cutoff and the forces left on its atoms, over the host's stiffness. This is the strain that would free the cell, to first order, averaged over the dopant's orientations. It includes the free carriers' own effect. The bands below are at the undoped lattice, and the gap's further change is the undoped host's under this strain, in r²SCAN+rVV10.", "known_error": "Against measured lattices, for 17 dopants in Si, Ge, diamond, GaAs, GaSb and two oxides, the median error in the strain over the dopants' density was 0.25 Å³, or 9%, with every sign right, which passed our check. In those oxides, Nb's in SrTiO₃ was 1% too large, and Sn's in In₂O₃ 37% too small. It has no layered host.", "mean_linear_strain_percent": 0.114, "by_axis_percent": {"across c": 0.077, "along c": 0.188}, "linear_strain_over_the_dopants'_density_ang3": 1.49, "gap's_further_change_eV": 0.009}, "bands": {"method": "Each method is a self-consistent run in VASP 6.6.1 (our patched build) on the structure above, with a Gaussian smearing of 0.08 eV and no spin–orbit coupling. Our own script unfolds its orbitals by projecting them on the host's Bloch states. A doped cell's band edge is where most of the weight of the host's edge state has gone, so the dopant's own states may lie in the gap beyond it. Where the dopant splits degenerate states, an edge or valley is the mean of those that fold onto one k-point of the cell. Changes are from the same cell with no dopant, and an edge's own shift is against the mean potential at the cores of the host's atoms beyond the dopant's neighbours. A share on an atom is that of the weight within all the atoms' spheres. Carriers count as free where over half of their orbital (or 35%, if that gives a whole number of them) lies on the host's few states nearest the edge, or nearly all on its nearest dozen, and the edge itself holds some. Two filled orbitals that share one such state evenly count as one. The plane waves reach 330 eV, with the PAW files S_GW, Se_GW and W_sv. The array folds host states near the conduction edge onto each other, and the dopant's self-consistent potential mixes them. The scattering potential is the root-mean-square matrix element between those that first become nearly level, about 0.00 eV from the edge and 0.66 Å⁻¹ apart, times the cell's volume. Where a second band is nearly level at the same wavevector, the mean includes the element with it too, which may be zero by symmetry. In the Born approximation the rate of scattering between them goes as its square. It isn't a mobility, and says nothing of scattering between other states. It's left out where the dopant mixes them strongly with further levels.", "known_error": "For 11 isovalent dopants in tetrahedral hosts and In₂O₃, HSE06's change of gap, with the lattice free, always had the measured sign, and a median error of 0.02 eV, or 18% (15 to 34% in the meta-GGAs). It missed our check on the differences between one host's dopants. In our tests on F in ZnO and Al in Si, a cutoff of 620 eV with finer grids moved the meta-GGAs' change of gap, Fermi level and mass by at most 1%. For Al in 54 atoms of Si, a finer k-mesh moved HSE06's by 3%, 1% and under 1%. The array's shape matters. For 147 dopants in two shapes of cell, scaled to one concentration, r²SCAN's change of gap differed by a median of 0.012 eV (28% of it), and for one in ten by over 0.04 eV, or more than its own size.", "HSE06, a screened hybrid": {"k_mesh": "2×2×2, shifted off Γ", "spin": "It was run without spin.", "outcome": "It gives no free carriers.", "undoped_gap_eV": 1.576, "gap_change_eV": -0.011, "conduction_edge": {"shift_eV": -0.012, "weight_kept_percent": 100, "on_the_dopant_percent": 1.3}, "valence_edge": {"shift_eV": -0.001, "weight_kept_percent": 100, "on_the_dopant_percent": 0.5}, "gap_between_the_cell's_filled_and_empty_bands_at_the_k_points_run_eV": 1.559, "next_valleys": [{"band": "conduction", "at": "0.25 of the way from K to H", "from_the_edge_when_undoped_eV": 0.122, "change_eV": 0.025}], "conduction_band_at_the_level_that_one_electron_for_each_dopant_would_reach": {"slope_over_the_undoped_band's": 1.0, "at_each_pair_of_k_points": [0.98, 1.02, 1.02, 1.0], "with_only_the_seven_nearest_put_down_to_the_array": 1.0, "with_the_array's_own_slowing": 1.0, "weight_kept_percent": 99, "on_the_dopant_percent": 0.7, "mostly_in_its_shell": "p", "on_the_replaced_atom_when_undoped_percent": 0.5}, "scattering_potential_for_electrons_eV_ang3": 7.0}, "r²SCAN, a meta-GGA": {"k_mesh": "5×5×5, through Γ", "spin": "It was run without spin.", "outcome": "It gives no free carriers.", "undoped_gap_eV": 1.149, "gap_change_eV": -0.008, "conduction_edge": {"shift_eV": -0.01, "weight_kept_percent": 100, "on_the_dopant_percent": 1.3}, "valence_edge": {"shift_eV": -0.002, "weight_kept_percent": 100, "on_the_dopant_percent": 0.5}, "gap_between_the_cell's_filled_and_empty_bands_at_the_k_points_run_eV": 1.134, "next_valleys": [{"band": "conduction", "at": "0.25 of the way from K to H", "from_the_edge_when_undoped_eV": 0.168, "change_eV": 0.022}], "conduction_band_at_the_level_that_one_electron_for_each_dopant_would_reach": {"slope_over_the_undoped_band's": 1.0, "at_each_pair_of_k_points": [0.97, 1.02, 1.02, 1.0], "with_only_the_seven_nearest_put_down_to_the_array": 1.0, "with_the_array's_own_slowing": 1.0, "weight_kept_percent": 100, "on_the_dopant_percent": 0.7, "mostly_in_its_shell": "p", "on_the_replaced_atom_when_undoped_percent": 0.5}, "scattering_potential_for_electrons_eV_ang3": 6.0}, "TASK, a meta-GGA made for band gaps": {"k_mesh": "5×5×5, through Γ", "spin": "It was run without spin.", "outcome": "It gives no free carriers.", "undoped_gap_eV": 1.374, "gap_change_eV": -0.009, "conduction_edge": {"shift_eV": -0.011, "weight_kept_percent": 99, "on_the_dopant_percent": 1.3}, "valence_edge": {"shift_eV": -0.001, "weight_kept_percent": 100, "on_the_dopant_percent": 0.5}, "gap_between_the_cell's_filled_and_empty_bands_at_the_k_points_run_eV": 1.356, "next_valleys": [{"band": "conduction", "at": "0.25 of the way from K to H", "from_the_edge_when_undoped_eV": 0.022, "change_eV": 0.025}], "conduction_band_at_the_level_that_one_electron_for_each_dopant_would_reach": {"slope_over_the_undoped_band's": 1.0, "at_each_pair_of_k_points": [0.93, 1.02, 1.02, 0.99], "with_only_the_seven_nearest_put_down_to_the_array": 1.0, "with_the_array's_own_slowing": 0.99, "weight_kept_percent": 97, "on_the_dopant_percent": 0.7, "mostly_in_its_shell": "p", "on_the_replaced_atom_when_undoped_percent": 0.5}, "scattering_potential_for_electrons_eV_ang3": 6.0}, "LAK, a meta-GGA made for gaps and bonding": {"k_mesh": "5×5×5, through Γ", "spin": "It was run without spin.", "outcome": "It gives no free carriers.", "undoped_gap_eV": 1.193, "gap_change_eV": -0.007, "conduction_edge": {"shift_eV": -0.009, "weight_kept_percent": 100, "on_the_dopant_percent": 1.1}, "valence_edge": {"shift_eV": -0.002, "weight_kept_percent": 100, "on_the_dopant_percent": 0.5}, "gap_between_the_cell's_filled_and_empty_bands_at_the_k_points_run_eV": 1.177, "next_valleys": [{"band": "conduction", "at": "0.25 of the way from K to H", "from_the_edge_when_undoped_eV": 0.163, "change_eV": 0.021}], "conduction_band_at_the_level_that_one_electron_for_each_dopant_would_reach": {"slope_over_the_undoped_band's": 1.01, "at_each_pair_of_k_points": [0.98, 1.02, 1.02, 1.0], "with_only_the_seven_nearest_put_down_to_the_array": 1.01, "with_the_array's_own_slowing": 1.0, "weight_kept_percent": 99, "on_the_dopant_percent": 0.7, "mostly_in_its_shell": "p", "on_the_replaced_atom_when_undoped_percent": 0.5}, "scattering_potential_for_electrons_eV_ang3": 6.0}, "agreement": "The methods agree on the number of free carriers. At the undoped lattice the gap narrows in HSE06, and changes by no more than 0.01 eV in r²SCAN, TASK and LAK."}, "run_times": ["PBEsol relaxation of a doped cell in VASP, 6 runs (72 atoms): 306 to 1,197 s each on 8 vCPUs (AMD EPYC, Intel Xeon).", "r²SCAN+rVV10 relaxation of a doped cell in VASP, 2 runs (72 atoms): 944 to 1,864 s each on 32 vCPUs (AMD EPYC, Intel Xeon).", "r²SCAN+rVV10 stress of the doped cell in VASP (72 atoms): 2,060 s on 32 vCPUs (AMD EPYC).", "r²SCAN+rVV10 stress of the undoped cell in VASP (72 atoms): 1,370 s on 32 vCPUs (AMD EPYC).", "r²SCAN bands of the doped cell in VASP (72 atoms): 1,621 s on 32 vCPUs (Intel Xeon).", "r²SCAN bands of the undoped cell in VASP (72 atoms): 733 s on 32 vCPUs (AMD EPYC).", "TASK bands of the doped cell in VASP (72 atoms): 1,260 s on 32 vCPUs (AMD EPYC).", "TASK bands of the undoped cell in VASP (72 atoms): 1,008 s on 32 vCPUs (AMD EPYC).", "LAK bands of the doped cell in VASP (72 atoms): 1,201 s on 32 vCPUs (AMD EPYC).", "LAK bands of the undoped cell in VASP (72 atoms): 1,253 s on 32 vCPUs (AMD EPYC).", "HSE06 bands of the doped cell in VASP (72 atoms): 6,336 s on 32 vCPUs (AMD EPYC).", "HSE06 bands of the undoped cell in VASP (72 atoms): 8,681 s on 32 vCPUs (AMD EPYC)."]}